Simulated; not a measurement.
{"formula": "TaFe5", "space_group": "F-43m", "property": "orbital make-up of the electronic states", "method": {"name": "r²SCAN, with Löwdin's projections of the states", "program": "our DFT code", "known_error": "In our tests on 61 crystals, our DFT code and VASP agreed within 0.05 eV on a centre and 1 point on a share nine times in ten, but another choice of orbitals often changes a share by 10 to 60% of itself, and typically moves a centre by 0.1 eV, or by 0.3 for an early metal's d and 0.7 for a metal's p."}, "notes": ["Our DFT code projects the states on free atoms' orbitals, made orthogonal by Löwdin's method, and our own script averages over energy, so counts and shares are approximate.", "A shell's centre is the mean energy of the middle 80% of its filled states, over all its element's atoms, and its marks are the means around their 10% and 90% points. Its count includes its share of the bonds, so a formally empty shell has one too.", "Energies are from the Fermi level, and states are counted down to −12 eV, or −17 for Ta 5d. A shell may have gaps between its marks, so its centre is a mean and needn't be a level. Weight in a distant band can pull a mark far out, and the centre too.", "Densities of states are of both spins, and are converged to about 5%, except beside narrow peaks and in dips. Those at the Fermi level are averaged over about 0.1 eV, so beside a steep edge they take in its tail.", "The rest of the states lies in shells that aren't named, such as most elements' outer s, or in no orbital, as between the atoms. Most metals' empty p shells aren't projected on, so their neighbours' counts and shares take in part of that weight.", "These states are calculated without spin–orbit coupling, which would split Ta 5d.", "The remaining notes are on the crystal's structure and ground state.", "r²SCAN can give a metal moments that are too large, or that the real one lacks, and can choose the wrong order."], "values": {"filled_shells": {"Ta 5d": {"electrons_per_atom": 4.2, "centre_eV": -2.87, "lower_mark_eV": -5.1, "upper_mark_eV": -1.1}, "Fe 3d": {"electrons_per_atom": 6.7, "centre_eV": -2.86, "lower_mark_eV": -4.8, "upper_mark_eV": -1.2}}, "states_at_the_fermi_level_per_eV_per_atom": 0.58, "mean_states_per_eV_per_atom_in_ranges_from_the_fermi_level": {"−1.5 to 0 eV": 0.85, "−0.3 to 0 eV": 0.53, "0 to 0.3 eV": 0.73, "0 to 1.5 eV": 0.82}, "shares_at_the_fermi_level_percent": {"Fe 3d": 67, "Ta 5d": 16, "the rest": 17}, "states_at_the_fermi_level_per_eV_per_atom_of_its_element": {"Ta 5d": 0.56, "Fe 3d": 0.46}}, "structure": {"cell": {"a": 6.742}, "sites": [["Ta", "4a", 0, 0, 0], ["Fe", "4c", 0.25, 0.25, 0.25], ["Fe", "16e", 0.6247, 0.6247, 0.6247]], "relaxed_in": "r²SCAN", "starting_structure": "a calculated one from the Alexandria database"}, "ground_state": {"method": "r²SCAN", "program": "our DFT code", "energy_above_hull_meV_per_atom": 0, "magnetic_order": "ferrimagnetic"}, "notes_on_the_results": {"notes": ["Within 1.5 eV of the Fermi level the density of states, per eV and atom and averaged over about 0.1 eV, is highest (2.24) at the lower end of that range. Within 1.5 eV of the Fermi level it is lowest (0.30) at +1.20 eV."]}, "run_times": {"this_property": ["Our DFT code, r²SCAN single point with density of states (6 atoms, 9×9×9 k-mesh, 17×17×17 k-mesh for the density of states, spin-polarised): 70 s on 4 vCPUs (AMD EPYC)."]}}